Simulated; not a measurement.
{"formula": "BaAlNpO6", "space_group": "P312", "property": "orbital make-up of the electronic states", "method": {"name": "r²SCAN, with Löwdin's projections of the states", "program": "our DFT code", "known_error": "In our tests on 61 crystals, our DFT code and VASP agreed within 0.05 eV on a centre and 1 point on a share nine times in ten, but another choice of orbitals often changes a share by 10 to 60% of itself, and typically moves a centre by 0.1 eV, or by 0.3 for an early metal's d and 0.7 for a metal's p."}, "notes": ["Our DFT code projects the states on free atoms' orbitals, made orthogonal by Löwdin's method, and our own script averages over energy, so counts and shares are approximate.", "A shell's centre is the mean energy of the middle 80% of its filled states, over all its element's atoms, and its marks are the means around their 10% and 90% points. Its count includes its share of the bonds, so a formally empty shell has one too.", "What a shell has below the lowest energy that is counted, as in the 2s bands of N, O and F, is left out, so its count can be short.", "Energies are from the valence-band top, and states are counted down to −12 eV, or −17 for Ba 5p. A shell may have gaps between its marks, so its centre is a mean and needn't be a level. Weight in a distant band can pull a mark far out, and the centre too.", "In reality the 5f states of Np are much changed by spin–orbit coupling and by correlation, which are left out, so their figures are only a rough guide.", "The shares of the highest filled and the lowest empty state are means over any states that are degenerate with them. Those within 0.3 eV can differ, since a flatter band nearby can outweigh that state.", "The rest of the states lies in shells that aren't named, such as most elements' outer s, or in no orbital, as between the atoms. Most metals' empty p shells aren't projected on, so their neighbours' counts and shares take in part of that weight.", "The empty d shell of Ba is projected on for the shares, and not for the counts.", "The d shells of Ba and Np are wide enough to take in part of the neighbours' states, so their weight in the filled states can be too high.", "These states are calculated without spin–orbit coupling, which would split Ba 5p.", "The remaining notes are on the crystal's structure and ground state.", "Where empty 5f levels set the gap, that in r²SCAN can be far narrower than a hybrid functional's, and we haven't tested it against measurement.", "With spin–orbit coupling a gap in r²SCAN is usually too narrow, so it needn't be nearer the real one than the gap without."], "structure": {"cell": {"a": 5.257, "c": 5.779}, "sites": [["Ba", "1a", 0, 0, 0], ["Al", "1d", "1/3", "2/3", 0.5], ["Np", "1f", "2/3", "1/3", 0.5], ["O", "6l", 0.0134, 0.3881, 0.6878]], "relaxed_in": "r²SCAN", "starting_structure": "a calculated one from the Alexandria database"}, "values": {"filled_shells": {"Ba 5p": {"electrons_per_atom": 5.9, "centre_eV": -10.19, "lower_mark_eV": -10.3, "upper_mark_eV": -9.2}, "Al 3p": {"electrons_per_atom": 0.6, "centre_eV": -3.64, "lower_mark_eV": -4.3, "upper_mark_eV": -1.5}, "Np 6d": {"electrons_per_atom": 1.7, "centre_eV": -3.47, "lower_mark_eV": -4.8, "upper_mark_eV": -1.9}, "Np 5f": {"electrons_per_atom": 3.5, "centre_eV": -1.93, "lower_mark_eV": -3.5, "upper_mark_eV": -0.4}, "O 2p": {"electrons_per_atom": 4.7, "centre_eV": -2.17, "lower_mark_eV": -4.3, "upper_mark_eV": -0.5}}, "shares_within_0.3_eV_of_the_valence_band_top_percent": {"O 2p": 79, "Np 5f": 12, "Ba 5d": 1, "the rest": 7}, "shares_within_0.3_eV_of_the_conduction_band_bottom_percent": {"Np 5f": 93, "O 2p": 6}, "shares_of_the_highest_filled_state_percent": {"O 2p": 81, "Np 5f": 13, "the rest": 5}, "shares_of_the_lowest_empty_state_percent": {"Np 5f": 95, "O 2p": 3, "Ba 5d": 1}}, "ground_state": {"method": "r²SCAN", "program": "our DFT code", "energy_above_hull_meV_per_atom": 142, "magnetic_order": "none"}, "notes_on_the_results": {"notes": ["The highest energy at which Ba 5p holds most of the states is −10.03 eV, and the next band begins 4.75 eV above that."]}, "run_times": {"this_property": ["Our DFT code, r²SCAN single point with density of states, 2 runs (9 atoms, 180 k-points, 1,440-point k-mesh for the density of states): 18 to 22 s each on 16 vCPUs (Intel Xeon).", "Of these, the runs added for the analysis of the shells (methods run: r²SCAN) used 4.8 vCPU-minutes.", "Of these, the runs added for the analysis of the band edges (methods run: r²SCAN) used 5.9 vCPU-minutes.", "A calculation may also rest on runs that weren't added for it."]}}